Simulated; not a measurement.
{"material": "amorphous SiO₂/largely crystalline HfO₂ with an oxide layer of 75% Ta and 25% Sr", "family": "dipole layers between amorphous silica and largely crystalline hafnia", "design": {"dopant": "Ta", "codopant": "Sr", "share": 25}, "added_cations_1e14_per_cm2": {"Sr": 1.81, "Ta": 5.44}, "method": "Learned potentials made this structure. NEP89 quenched the two films, and PET-MAD relaxed them, and then, with every mass set to 25 u, melted the middle of the stack at 5000 K, held it at 3200 K for 4.5 ps, cooled it to 1400 K in 9 ps and then to 100 K, and relaxed it. r²SCAN at 500 eV (PAW, Γ point, dipole correction) then relaxed it for up to 12 steps, towards 0.12 eV/Å. Atoms tagged 0 stayed where the potentials put them, and those tagged 2 moved as one body. The undoped stacks' and crystalline oxides' values were calculated beforehand in the DFT code, with the same PAW files. A threshold shift is the vacuum step of a blank, which is the same stack with a layer of HfO₂, less this stack's.", "check_against_measurements": "This method missed its check: for six elements, differences between mean shifts were 0.32 V off, where 0.25 was allowed and predicting no change gives 0.44. That supports a large change's direction, and not its size. The other quantities are unchecked. Measured with Sr alone, in other stacks: the most negative of five caps of unknown dose (Kirsch et al., Applied Physics Letters, 2008), whose shifts were 0.25 to 0.6 V in size (Sivasubramani et al., VLSI Symposium 2007).", "limits": "There is no silicon channel, gate metal or fixed charge, and the layer was put at the interface by hand. The potentials have no explicit long-range electrostatics. PET-MAD's energies favour large dipoles more than r²SCAN's do, so it probably exaggerates differences between layers. The slab's free faces can set its gap. The melt's height is fixed by an assumed volume for each oxide, which the added thickness mostly repeats.", "note": "This is one small glass. Its step scatters from glass to glass by 0.6 to 1.2 V, depending on the layer, so only the mean of many is a prediction. A state's shares are as the DFT code divides it among the atoms, and another division would give other shares.", "zero_of_the_shifts": "The blank only adds HfO₂ to HfO₂, which should shift nothing, yet its vacuum step lies 0.26 ± 0.05 V from that of the stack with no layer, for an unknown cause. So the zero of these shifts is unsure by about that much, and those from the blank were mostly more negative than the measured ones.", "threshold_shift_of_all_cells_V": {"mean": -0.465, "standard_error": 0.065, "cells": 127, "mean_from_the_stack_with_no_layer": -0.205}, "r2SCAN": {"vacuum_step_hafnia_less_silica_eV": -0.818, "slab_gap_eV": 3.8, "highest_filled_state_shares": {"Si": 0.0, "O": 0.96, "Hf": 0.04, "Ta": 0.0, "Sr": 0.0}, "lowest_empty_state_shares": {"Si": 0.02, "O": 0.37, "Hf": 0.06, "Ta": 0.55, "Sr": 0.0}, "threshold_shift_V": -0.033, "largest_force_left_eV_per_angstrom": 0.11, "dopants": {"Sr": {"effective_coordination_number": 5.61, "oxygen_bond_angstrom": 2.595, "share_of_its_oxygens_on_Si": 0.25, "share_of_its_oxygens_on_Hf": 0.5}, "Ta": {"effective_coordination_number": 4.41, "oxygen_bond_angstrom": 1.898, "share_of_its_oxygens_on_Si": 0.17, "share_of_its_oxygens_on_Hf": 0.71}}, "Si_O_Si_bridges": 44, "oxygens_on_one_Si": 8, "O_O_bonds": 0}, "structure_from_the_learned_potentials": {"cell_angstrom": [10.5, 10.5, 30.0], "elements": "Si O Si O O O O O O Si O O O O Si Si O Si O Si O O O O Si O Si Si O O Si O O Si Si Si O O O Si O Si O O O Si Si Si Si O O O O O O O O O O O Si Si O O Si O O Si O O O O O O O Hf Hf O O Hf O O O Hf O O Hf O Hf O O Hf O Hf O O Hf Hf O O Hf O O Hf O O O O Hf Hf Hf O O O O O Hf O Hf O O O O O O O O Hf Hf O O O Hf Hf Hf O O O O O O Hf Hf O O O Ta O O Sr O Ta Ta O O Ta Sr O O O O O O O O O Ta O Ta", "tags": "0001010000110101000111100111100111110110010100100001100100011101111000111121211111212121212121111122121121212222111221222221121112212212122212221111111111111111111111111", "positions_angstrom": [[9.522, 5.212, 6.676], [1.116, 10.161, 7.886], [8.882, 2.516, 6.669], [2.249, 9.916, 11.526], [2.77, 6.05, 5.843], [9.035, 2.831, 16.329], [8.828, 3.955, 5.892], [6.67, 3.954, 9.242], [2.35, 8.626, 5.961], [1.227, 9.735, 6.296], [0.037, 5.497, 12.002], [7.226, 4.599, 14.957], [7.623, 1.512, 6.402], [4.175, 8.372, 10.234], [9.323, 7.994, 6.615], [3.418, 4.544, 9.432], [2.025, 3.406, 5.581], [4.542, 7.228, 9.126], [2.175, 1.933, 7.631], [3.591, 9.855, 10.561], [8.621, 1.164, 10.853], [0.799, 1.256, 10.085], [2.12, 4.859, 10.373], [5.944, 7.46, 8.307], [6.15, 8.318, 6.927], [4.8, 0.057, 11.379], [9.014, 5.626, 11.45], [10.026, 7.822, 9.735], [3.117, 0.302, 9.343], [8.635, 5.38, 8.043], [1.447, 2.0, 6.174], [7.13, 9.532, 10.666], [6.37, 2.408, 11.183], [5.544, 8.325, 14.345], [6.749, 5.661, 13.781], [1.45, 0.872, 11.549], [1.71, 0.561, 5.453], [4.225, 3.176, 9.773], [7.924, 5.693, 12.657], [3.375, 7.465, 6.411], [9.518, 6.581, 5.833], [7.645, 1.808, 12.003], [7.717, 8.217, 6.508], [4.464, 5.76, 9.737], [3.365, 7.484, 8.037], [2.111, 4.739, 6.557], [1.423, 6.033, 11.289], [8.258, 4.146, 9.018], [6.875, 0.624, 7.568], [3.033, 4.495, 7.852], [9.944, 7.774, 8.121], [6.976, 0.556, 12.823], [8.84, 4.316, 10.512], [5.924, 9.937, 7.02], [8.842, 2.826, 8.267], [9.737, 9.36, 10.173], [4.935, 7.755, 5.956], [0.576, 4.932, 7.055], [10.242, 9.147, 5.927], [0.954, 7.258, 10.286], [8.416, 10.283, 10.008], [5.773, 2.7, 9.694], [5.98, 1.523, 8.56], [8.887, 6.931, 10.501], [6.195, 9.945, 11.921], [0.426, 2.835, 14.661], [3.02, 9.849, 17.926], [1.67, 0.915, 8.784], [10.326, 1.927, 6.297], [8.086, 10.448, 8.413], [2.465, 2.135, 11.869], [2.371, 6.501, 12.503], [10.266, 6.54, 18.701], [8.388, 2.776, 13.08], [1.466, 4.534, 24.542], [0.027, 6.35, 16.622], [8.471, 5.979, 23.012], [6.641, 7.069, 14.735], [0.632, 8.242, 16.714], [10.21, 7.717, 20.372], [9.676, 3.703, 19.91], [9.79, 9.347, 19.314], [6.714, 2.143, 22.536], [10.338, 1.937, 20.422], [1.46, 2.09, 24.479], [6.227, 9.383, 15.375], [3.215, 3.386, 24.118], [1.278, 6.159, 20.917], [6.716, 3.393, 24.123], [1.642, 0.944, 20.893], [4.969, 9.784, 24.539], [0.577, 2.264, 16.759], [10.213, 7.386, 22.521], [3.126, 7.032, 20.307], [8.724, 0.847, 20.792], [4.492, 8.451, 19.945], [6.615, 7.105, 20.13], [6.426, 5.696, 16.971], [6.719, 10.113, 22.725], [8.472, 9.791, 24.536], [7.912, 10.464, 19.099], [3.219, 4.857, 22.727], [2.802, 5.677, 18.779], [0.962, 9.704, 18.04], [10.216, 10.112, 22.715], [5.872, 10.432, 18.146], [3.214, 2.136, 22.531], [2.003, 5.995, 15.717], [4.969, 0.727, 23.017], [10.219, 8.64, 24.105], [1.467, 0.724, 23.004], [10.208, 2.14, 22.525], [3.663, 1.606, 18.78], [0.188, 1.282, 18.527], [9.22, 8.826, 14.647], [8.467, 2.098, 24.488], [4.969, 5.975, 23.015], [8.391, 6.852, 16.663], [3.221, 8.638, 24.109], [6.729, 7.391, 22.53], [3.223, 7.384, 22.526], [3.221, 10.109, 22.718], [4.963, 4.536, 24.547], [1.646, 8.406, 19.733], [4.954, 6.151, 20.868], [1.469, 7.343, 24.474], [4.613, 0.651, 20.858], [3.462, 5.961, 14.094], [0.651, 4.857, 19.432], [8.479, 7.347, 24.487], [6.718, 4.864, 22.733], [4.764, 3.412, 20.51], [8.467, 0.731, 23.01], [1.468, 5.97, 23.008], [3.002, 4.78, 16.99], [4.962, 2.093, 24.492], [0.73, 4.478, 17.436], [4.974, 7.344, 24.485], [8.468, 4.541, 24.543], [10.218, 4.857, 22.722], [8.492, 6.6, 20.797], [6.724, 8.641, 24.115], [10.215, 3.387, 24.114], [1.47, 9.784, 24.529], [6.05, 7.171, 18.097], [4.598, 5.618, 16.017], [9.084, 3.654, 14.702], [5.255, 3.772, 17.564], [9.838, 5.308, 14.982], [4.435, 1.273, 16.388], [5.917, 8.644, 12.814], [2.114, 2.36, 13.725], [3.239, 2.184, 20.498], [7.152, 1.985, 18.999], [4.005, 7.954, 14.491], [6.115, 3.456, 19.2], [1.241, 9.447, 14.398], [3.049, 0.995, 14.458], [1.803, 3.364, 20.163], [0.947, 0.395, 16.307], [0.63, 0.881, 12.922], [7.15, 8.995, 20.053], [8.419, 9.908, 17.18], [2.525, 2.866, 16.613], [7.08, 5.039, 18.956], [5.264, 5.545, 13.231], [4.41, 10.154, 19.184], [3.032, 3.955, 14.015], [8.006, 8.627, 15.924]]}, "structure_after_r2SCAN": {"cell_angstrom": [10.5, 10.5, 30.0], "elements": "Si O Si O O O O O O Si O O O O Si Si O Si O Si O O O O Si O Si Si O O Si O O Si Si Si O O O Si O Si O O O Si Si Si Si O O O O O O O O O O O Si Si O O Si O O Si O O O O O O O Hf Hf O O Hf O O O Hf O O Hf O Hf O O Hf O Hf O O Hf Hf O O Hf O O Hf O O O O Hf Hf Hf O O O O O Hf O Hf O O O O O O O O Hf Hf O O O Hf Hf Hf O O O O O O Hf Hf O O O Ta O O Sr O Ta Ta O O Ta Sr O O O O O O O O O Ta O Ta", "tags": "0001010000110101000111100111100111110110010100100001100100011101111000111121211111212121212121111122121121212222111221222221121112212212122212221111111111111111111111111", "positions_angstrom": [[9.522, 5.212, 6.676], [1.116, 10.161, 7.886], [8.882, 2.516, 6.669], [2.218, 9.84, 11.457], [2.77, 6.05, 5.843], [8.994, 2.563, 16.263], [8.828, 3.955, 5.892], [6.67, 3.954, 9.242], [2.35, 8.626, 5.961], [1.227, 9.735, 6.296], [0.042, 5.468, 11.992], [7.226, 4.423, 14.896], [7.623, 1.512, 6.402], [4.178, 8.365, 10.224], [9.323, 7.994, 6.615], [3.419, 4.537, 9.428], [2.025, 3.406, 5.581], [4.542, 7.228, 9.126], [2.175, 1.933, 7.631], [3.577, 9.84, 10.539], [8.591, 1.106, 10.827], [0.785, 1.234, 10.079], [2.11, 4.824, 10.354], [5.944, 7.46, 8.307], [6.15, 8.318, 6.927], [4.78, 0.023, 11.375], [9.028, 5.579, 11.434], [10.03, 7.788, 9.738], [3.125, 0.308, 9.329], [8.635, 5.38, 8.043], [1.447, 2.0, 6.174], [7.099, 9.468, 10.627], [6.34, 2.364, 11.169], [5.529, 8.158, 14.278], [6.75, 5.481, 13.72], [1.415, 0.796, 11.539], [1.71, 0.561, 5.453], [4.222, 3.17, 9.765], [7.926, 5.593, 12.615], [3.375, 7.465, 6.411], [9.518, 6.581, 5.833], [7.597, 1.714, 11.966], [7.717, 8.217, 6.508], [4.455, 5.759, 9.734], [3.365, 7.484, 8.037], [2.111, 4.739, 6.557], [1.426, 5.988, 11.283], [8.258, 4.146, 9.018], [6.875, 0.624, 7.568], [3.033, 4.495, 7.852], [9.944, 7.774, 8.121], [6.943, 0.462, 12.79], [8.873, 4.276, 10.492], [5.924, 9.937, 7.02], [8.842, 2.826, 8.267], [9.726, 9.32, 10.188], [4.935, 7.755, 5.956], [0.576, 4.932, 7.055], [10.242, 9.147, 5.927], [0.96, 7.229, 10.292], [8.396, 10.225, 9.998], [5.767, 2.699, 9.685], [5.98, 1.523, 8.56], [8.892, 6.891, 10.494], [6.157, 9.853, 11.889], [0.401, 2.598, 14.597], [2.97, 9.496, 17.781], [1.67, 0.915, 8.784], [10.326, 1.927, 6.297], [8.086, 10.448, 8.413], [2.43, 2.04, 11.906], [2.372, 6.416, 12.511], [10.281, 6.14, 18.559], [8.361, 2.674, 13.011], [1.455, 4.079, 24.396], [0.07, 6.023, 16.514], [8.46, 5.524, 22.866], [6.632, 6.904, 14.627], [0.61, 7.912, 16.548], [10.213, 7.311, 20.236], [9.658, 3.282, 19.728], [9.789, 8.953, 19.201], [6.703, 1.688, 22.39], [10.325, 1.536, 20.292], [1.448, 1.636, 24.333], [6.223, 9.194, 15.313], [3.204, 2.931, 23.972], [1.267, 5.724, 20.771], [6.705, 2.938, 23.976], [1.63, 0.502, 20.74], [4.958, 9.33, 24.392], [0.518, 1.907, 16.655], [10.202, 6.931, 22.375], [3.119, 6.585, 20.165], [8.695, 0.46, 20.638], [4.475, 8.007, 19.796], [6.627, 6.681, 20.027], [6.444, 5.35, 16.886], [6.708, 9.658, 22.579], [8.461, 9.336, 24.39], [7.864, 10.042, 18.992], [3.208, 4.402, 22.58], [2.827, 5.227, 18.634], [0.918, 9.352, 17.896], [10.204, 9.657, 22.569], [5.849, 9.932, 18.057], [3.203, 1.681, 22.384], [2.039, 5.685, 15.653], [4.958, 0.273, 22.87], [10.208, 8.185, 23.958], [1.456, 0.27, 22.858], [10.197, 1.685, 22.378], [3.718, 1.238, 18.638], [0.197, 0.89, 18.4], [9.183, 8.564, 14.504], [8.456, 1.643, 24.342], [4.958, 5.52, 22.869], [8.419, 6.544, 16.52], [3.209, 8.183, 23.962], [6.718, 6.936, 22.384], [3.211, 6.93, 22.38], [3.21, 9.654, 22.572], [4.952, 4.082, 24.4], [1.64, 7.97, 19.573], [4.948, 5.716, 20.718], [1.457, 6.888, 24.328], [4.572, 0.206, 20.716], [3.485, 5.75, 14.066], [0.641, 4.437, 19.283], [8.468, 6.892, 24.341], [6.707, 4.409, 22.587], [4.72, 2.998, 20.428], [8.456, 0.277, 22.864], [1.457, 5.516, 22.862], [3.034, 4.351, 16.838], [4.951, 1.638, 24.346], [0.775, 4.076, 17.293], [4.963, 6.889, 24.339], [8.457, 4.086, 24.397], [10.207, 4.403, 22.576], [8.502, 6.146, 20.639], [6.713, 8.186, 23.968], [10.203, 2.932, 23.968], [1.459, 9.33, 24.383], [6.143, 6.851, 17.982], [4.616, 5.344, 15.94], [9.085, 3.421, 14.65], [5.136, 3.368, 17.395], [9.866, 5.062, 14.851], [4.486, 0.808, 16.252], [5.858, 8.536, 12.749], [2.159, 2.124, 13.793], [3.214, 1.757, 20.359], [7.041, 1.566, 18.827], [4.009, 7.738, 14.464], [5.993, 3.024, 19.038], [1.195, 9.148, 14.217], [3.11, 0.664, 14.312], [1.774, 2.937, 20.033], [0.873, 0.054, 16.143], [0.601, 0.706, 12.905], [7.178, 8.565, 19.981], [8.444, 9.572, 17.081], [2.49, 2.436, 16.357], [7.002, 4.596, 18.794], [5.272, 5.339, 13.161], [4.359, 9.71, 19.058], [3.094, 3.727, 14.021], [8.007, 8.313, 15.799]]}, "run_times": ["melt and quench of 2 cells with the learned potential PET-MAD, 64 runs (169 atoms): 2,132 to 3,980 s each on 4 vCPUs (AMD EPYC, Intel Xeon).", "r²SCAN relaxation, 128 runs (169 atoms): 130 to 752 s each on 16 vCPUs (AMD EPYC, Intel Xeon).", "HSE06 single point, 4 runs (169 atoms): 419 to 652 s each on 16 vCPUs (AMD EPYC)."]}